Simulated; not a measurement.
{"title": "A matched pair for the selective deposition of Mo: MoOCl₄, with pyridine as the inhibitor, on Mo(110) and on SiO₂", "precursor": "MoOCl₄ [tetrachlorooxomolybdenum]", "inhibitor": "pyridine", "co-reactant": "H₂ [hydrogen]", "series": ["Selective deposition: each precursor, after pyridine, on two surfaces. The first is bare Mo(110), and the second is amorphous SiO₂ with 4.1 OH per nm²", "Selective deposition: MoOCl₄ [tetrachlorooxomolybdenum], after each inhibitor, on two surfaces. The first is bare Mo(110), and the second is amorphous SiO₂ with 4.1 OH per nm²"], "method": "Plane-wave PAW DFT, on periodic slabs. Learned potentials quenched any glass and proposed the poses and paths, and r²SCAN+rVV10 refined the lowest, so it gives the structures, bond lengths and charges. The other functionals' energies are single points on those structures, with hybrids only where the slab has a gap. A lower pose or path may exist, and only a few sorts of first reaction were searched. On a layer those were up to three sorts at what is left of the surface, and one attack on the inhibitor.", "known_errors": "Such calculations failed our test of whether they predict a measured selectivity. A kinetic rule, which we fixed beforehand, turned their energies into a call of growth on one surface, on the other, or with no selectivity. It was right for 22 of 50 published cases (44%), where always saying “no selectivity” is right for 25. Of the 25 selective cases it got 6 and had 3 backwards, and it called 9 of the other 25 selective. Where all the functionals agreed it was right for 19 of 38. On 24 further cases it got 11, as does that same guess. This tests the slabs, the energies and that rule together, and says nothing of any one energy's accuracy. The simpler comparisons of rates that are given here weren't tested themselves, and neither they nor the methods' agreement should be read as a forecast of whether or where a film grows. Each surface is one small, ideal patch, which is taken to stay as it is. A rate is that of the most reactive site that was found, however scarce, so a face with few such sites can seem as reactive as one with many. Steps, grain boundaries, dirt, later reactions, the precursor's decomposition in the gas and the growth of nuclei are left out, so a ratio of first steps' rates isn't a film's selectivity. This method's transition states missed our check against measurements: r²SCAN+rVV10 put 18 of 19, mostly of small molecules on silicon and metals, lower against the gas than experiments do, and was off by 0.38 eV on average (76% of their mean size, or 3.7 decades in a rate at 250 °C), and rev-vdW-DF2 by 0.30 eV (59%). A second check judged r²SCAN+rVV10's mean errors by pass marks that we fixed beforehand. Its measurements are mostly of small molecules, and its desorptions mostly of weakly bound ones, near 200 K. The 55 free-energy barriers to desorption from metals were 22% off, mostly too high, which passes, but is no better than guessing one value for all (rev-vdW-DF2 was 30% off, mostly too low, and misses). Without Au and Ag r²SCAN+rVV10's error is 32%, which would miss. The 31 on bare oxides and graphite were 18% off, which passes (rev-vdW-DF2 was 29% off, and misses). The 20 prefactors of desorption were 1.5 decades off, mostly too high, which only just passes, but is no better than guessing one value for all. The 16 free-energy barriers to a first reaction on metals were 26% off, mostly too low, which misses (rev-vdW-DF2 was 26% off, mostly too low, and misses). The 14 free-energy barriers to a layer's decomposition on metals were 51% off, mostly too high, which misses, and is no better than guessing one value for all (rev-vdW-DF2 was 50% off, and misses). The worst was four times too high, in a perfect layer that left its fragments no free site, and 3 more layers gave no value. The 10 chances that a precursor reacts at a collision were 4.2 decades off, too high in 8, which misses, and is no better than guessing one value for all (rev-vdW-DF2 was 4.0 decades off, too high in 8, and misses). About half of those references are our estimates from the dose that saturates a face, whereas the calculation is for its best site. The 12 chances that H₂ or CH₄ reacts at a collision with a metal were 1.6 decades off, too high in 12, which passes (rev-vdW-DF2 was 1.0 decades off, too high in 10, and passes). The 43 full layers' densities were 27% off, which misses. On metals the outcome was right for 42 of 43 molecules that react on heating, and 18 of 27 that leave whole, which misses. Another 5 of its slowest cases hadn't ended. No rate was checked for a precursor of Mo, Ru or Hf, on a native oxide, or for any precursor on a layer. The SiO₂ slab isn't in its lowest form. The values here count from the slab as it was prepared, unless they say otherwise.", "definitions": "Energies are electronic ones, in eV, with no zero-point term. A binding energy, a top and a reaction energy count from the surface and the molecule apart, and are negative where they lie lower. A reaction's top is its highest saddle, or what stands in for one, and its products may lie higher still. Its barrier is that top above the whole molecule's bound state, as it's given. No barrier was searched between that state and the gas or a path's start, so the desorption barrier is taken as the binding's size. A reaction's values are those of the site where its path was followed, and its product may lie lower at another. A table of the fastest reaction's rates takes each method's own fastest at each temperature. But on a layer each reaction's way in from the gas was followed too, and gives the top where it's the harder step. A layer's loss counts from the intact layer, with any co-reactant apart. It's that of one of the better-held molecules, so a weaker one may go sooner, and the last ones later. A method that has no value for it is given r²SCAN+rVV10's in the fates. Those and the uptakes are a freshly dosed layer's, before any co-reactant. A star marks what is bound to the surface, and ·H a molecule or ligand that has taken up a hydrogen.", "rates": {"about": "Rates are by transition-state theory, from each named method's energies on r²SCAN+rVV10's structures, with a value for each temperature. The spread is the range of the methods' logarithms. rev-vdW-DF2 and optB88-vdW are close kin, so their agreement shows little. Gases are ideal, with their translation, rigid rotation, symmetry number and spin. Calculated vibrations are r²SCAN+rVV10's harmonic ones, of the whole molecule and of the surface's light atoms that it engages. A small imaginary one counts as real, and any under 50 cm⁻¹ is raised to that. Vibrations from the clean face are r²SCAN+rVV10's harmonic ones for the same sort of state without the inhibitor, so they leave out any entropy that crowding takes. Estimated vibrations come from a rule of ours, which turns a gas's rigid motions into soft vibrations and is fitted to calculated ones, so their prefactors are only typical ones. On 919 calculated states, most of them outside that fit, it misses the free energy's thermal part by 12% on average (about 13-fold in a rate at 280 °C), and by far more with bulky ligands, so it's shifted to match a like calculated state where there is one. Every site is taken to cover 0.2 nm², to match the calculated one, to ignore its neighbours and to trap each molecule that strikes it while it's empty. Desorption follows from that by detailed balance. “At once” marks a constant over kT/h, about 10¹³ s⁻¹, where this theory fails and no spread is given. A reaction's rate is how fast an unreacted site is converted for good, if that were its only reaction. A product can fall back until its by-product leaves, or until a further step uses it up, which is assumed to take a second. Only the time that a site spends unreacted is counted, so a rate can exceed that step's. A layer's group that leaves as a molecule counts as lost only once it's in the gas. An H atom that splits off an arriving molecule on a metal is assumed not to return. The rate includes the wait for a molecule, so it can't exceed the collisions, and methods that all reach that limit may still differ on the barrier. Tunnelling, other conformers and a weakly bound molecule's free gliding are left out, so the spread isn't the whole error. These are single steps on an ideal face, and not rates of growth.", "celsius": [250, 400, 550], "pressures_Pa": {"precursor": 10, "inhibitor": 100, "co-reactant": 100}}, "surfaces": {"Mo(110)": {"is": "bare Mo(110)", "work_function_eV": {"r²SCAN+rVV10": 4.74}}, "SiO₂": {"is": "amorphous SiO₂ with 4.1 OH per nm²", "note": "This is one patch of 1.5 nm² of one glass, whose sites differ from each other and from other patches'. It has strained small rings, and hollows about 5 Å deep.", "slab's_band_edges_from_the_vacuum_eV": {"r²SCAN+rVV10": {"highest_filled": -8.15, "lowest_empty": -1.93}, "HSE06-D3(BJ)": {"highest_filled": -9.09, "lowest_empty": -1.75}}}}, "precursor_on_the_clean_surfaces": {"Mo(110)": {"cell": "1.12 nm², 64 atoms before the gas, 3×3 k-points and 540 eV", "doubts": ["Some of these results are doubtful; see the notes after them."], "whole_molecule": "No adsorbed state in which it stays whole is given.", "fastest_reaction_by_r²SCAN+rVV10_at_400_C": {"equation": "MoOCl₄ → MoOCl₃* + Cl*", "doubts": ["Some of these results are doubtful; see the notes after them."], "sort": "scission of its Mo–Cl bond", "bader_charge_of_the_gas's_atoms_at_its_end_e": -2.13, "reaction_energy_eV": {"r²SCAN+rVV10": -7.1, "rev-vdW-DF2": -6.48, "optB88-vdW": -6.42, "spread": "0.68 eV (10%)"}, "vibrations": "calculated", "notes_on_the_results": {"doubts": ["No barrier was found on the path to its product, so its rate is an upper limit."]}}, "other_reactions": [{"equation": "MoOCl₄ → MoCl₄* + O*", "doubts": ["Some of these results are doubtful; see the notes after them."], "r²SCAN+rVV10": {"reaction_energy_eV": -8.04}, "notes_on_the_results": {"doubts": ["Its saddle is DFT's version of a proposed path's top, and wasn't joined to the reactants and the product, so a higher one may lie on the way.", "Its reaction energy is that of a lower form of the product, to which no way was calculated."]}}], "notes_on_the_results": {"doubts": ["No bound state of the whole molecule was found.", "The search for poses also met a reacted state (MoOCl₄ → MoOCl* + Cl* + Cl* + Cl*) at about -8.4 eV in r²SCAN+rVV10, below the bound molecule and every product on the surface that is given. No path to it is given, so the molecule may be held more firmly than these values and rates suggest."]}}, "SiO₂": {"cell": "1.45 nm², 101 atoms before the gas, 1×1 k-points and 540 eV", "whole_molecule": {"held_by": "1 bond between its Mo and the face's O and 1 hydrogen bond between its Cl and the face's H", "shortest_distances_Å": {"its Mo to the face's O": 2.42, "its Cl to the face's H": 2.36}, "its_most_stretched_bond": "Mo–Cl, by 4%", "bader_charge_of_the_bound_molecule_e": -0.02, "binding_energy_eV": {"r²SCAN+rVV10": -0.96, "rev-vdW-DF2": -0.78, "optB88-vdW": -0.95, "HSE06-D3(BJ)": -0.97, "ωB97M-V": -0.99, "spread": "0.21 eV (22%)"}, "vibrations": "calculated", "desorption": {"log10_prefactor_per_second_at_400_C": 17.2, "log10_rate_constant_per_second": {"r²SCAN+rVV10": [9.2, 11.0, 12.1], "rev-vdW-DF2": [10.9, 12.3, 13.2], "optB88-vdW": [9.3, 11.0, 12.1], "HSE06-D3(BJ)": [9.0, 10.9, 12.0], "ωB97M-V": [8.9, 10.7, 11.9], "spread": [2.0, 1.6, 1.3]}}}, "fastest_reaction_by_r²SCAN+rVV10_at_400_C": {"equation": "O–H* + MoOCl₄ → O–MoOCl₃* + HCl", "doubts": ["Some of these results are doubtful; see the notes after them."], "sort": "exchange of its Cl with the face's O–H", "lengths_at_its_top_Å": {"O–Mo, forming": 3.18}, "reaction_energy_with_the_by_product_in_the_gas_eV": {"r²SCAN+rVV10": 0.03, "rev-vdW-DF2": 0.08, "optB88-vdW": -0.03, "HSE06-D3(BJ)": -0.04, "ωB97M-V": -0.06, "spread": "0.14 eV"}, "the_same_with_the_product_settled_to_a_lower_form_which_the_rates_do_not_use_eV": {"r²SCAN+rVV10": -0.5, "rev-vdW-DF2": -0.35, "optB88-vdW": -0.5, "HSE06-D3(BJ)": -0.54, "ωB97M-V": -0.63, "spread": "0.28 eV (56%)"}, "desorption_barrier_of_the_by_product_eV": {"r²SCAN+rVV10": 0.5, "rev-vdW-DF2": 0.4, "optB88-vdW": 0.44, "HSE06-D3(BJ)": 0.42, "ωB97M-V": 0.36, "spread": "0.14 eV (28%)"}, "vibrations": "calculated", "log10_prefactor_per_second_at_400_C": 13.0, "notes_on_the_results": {"doubts": ["Its top is that of an earlier step, on the one way that DFT traced back from its path's start, and another way might be lower."]}}, "other_reactions": [{"equation": "O–H* + MoOCl₄ → O–MoCl₄(OH)*", "doubts": ["Some of these results are doubtful; see the notes after them."], "r²SCAN+rVV10": {"reaction_energy_eV": -0.13}, "notes_on_the_results": {"doubts": ["At 400 °C its product mostly falls back.", "Its product is only a shoulder just past the saddle, and no settled form of it was found."]}}]}}, "inhibitor_on_the_clean_surfaces": {"Mo(110)": {"cell": "1.12 nm², 64 atoms before the gas, 3×3 k-points and 510 eV", "whole_molecule": {"held_by": "1 bond between its N and the face's Mo and 9 bonds between its C and the face's Mo", "shortest_distances_Å": {"its N to the face's Mo": 2.08, "its C to the face's Mo": 2.2}, "its_most_stretched_bond": "C–N, by 6%", "bader_charge_of_the_bound_molecule_e": -1.15, "binding_energy_eV": {"r²SCAN+rVV10": -3.17, "rev-vdW-DF2": -2.86, "optB88-vdW": -2.65, "spread": "0.52 eV (16%)"}, "vibrations": "calculated", "desorption": {"log10_prefactor_per_second_at_400_C": 17.9, "log10_rate_constant_per_second": {"r²SCAN+rVV10": [-12.4, -5.6, -1.4], "rev-vdW-DF2": [-9.4, -3.3, 0.6], "optB88-vdW": [-7.4, -1.7, 1.8], "spread": [5.0, 3.9, 3.2]}}}, "fastest_reaction_by_r²SCAN+rVV10_at_400_C": {"equation": "pyridine → C₅H₄N* + H*, by C–H scission", "doubts": ["Some of these results are doubtful; see the notes after them."], "sort": "scission of one of its C–H bonds", "lengths_at_its_top_Å": {"C–H, parting": 1.66}, "bader_charge_of_the_gas's_atoms_at_its_end_e": -1.78, "reaction_energy_eV": {"r²SCAN+rVV10": -3.29, "rev-vdW-DF2": -2.95, "optB88-vdW": -2.74, "spread": "0.55 eV (17%)"}, "vibrations": "calculated", "log10_prefactor_per_second_at_400_C": 13.5, "notes_on_the_results": {"doubts": ["By r²SCAN+rVV10 at 400 °C its H could return within a second, so its rate holds only if that H is carried off."]}}}, "SiO₂": {"cell": "1.45 nm², 101 atoms before the gas, 1×1 k-points and 540 eV", "whole_molecule": {"held_by": "1 hydrogen bond between its N and the face's H", "shortest_distances_Å": {"its N to the face's H": 1.55}, "bader_charge_of_the_bound_molecule_e": 0.1, "binding_energy_eV": {"r²SCAN+rVV10": -1.17, "rev-vdW-DF2": -1.15, "optB88-vdW": -1.32, "HSE06-D3(BJ)": -1.28, "ωB97M-V": -1.12, "spread": "0.20 eV (17%)"}, "vibrations": "calculated", "desorption": {"log10_prefactor_per_second_at_400_C": 16.5, "log10_rate_constant_per_second": {"r²SCAN+rVV10": [6.3, 8.6, 10.0], "rev-vdW-DF2": [6.5, 8.8, 10.2], "optB88-vdW": [4.9, 7.5, 9.1], "HSE06-D3(BJ)": [5.3, 7.8, 9.4], "ωB97M-V": [6.7, 9.0, 10.3], "spread": [1.8, 1.5, 1.2]}}}, "reactions": "None was found, of the sorts that are searched."}}, "inhibitor_layers": {"Mo(110)": {"form": "a layer of C₅H₄N from pyridine, held by N–Mo and C–Mo bonds (pyridine → C₅H₄N* + ½ H₂)", "molecules_in_the_cell": 7, "molecules_per_nm2": 4.6, "height_Å": 5.1, "bonds_to_the_face": {"C–Mo": {"for_each_molecule": 2.7, "mean_Å": 2.32}, "N–Mo": {"for_each_molecule": 2.3, "mean_Å": 2.28}}, "share_of_the_face_hidden_from_above": 0.93, "widest_opening_from_above_Å": 1.1, "widest_opening_with_one_missing_Å": 1.5, "energy_of_adding_the_first_eV": {"r²SCAN+rVV10": -2.46, "rev-vdW-DF2": -2.28, "optB88-vdW": -2.1, "spread": "0.36 eV (15%)"}, "loss_by_H₂": {"equation": "C₅H₄N* + H₂ → pyridine + H*", "doubts": ["Some of these results are doubtful; see the notes after them."], "reaction_energy_with_the_by_product_in_the_gas_eV": {"r²SCAN+rVV10": 0.96, "rev-vdW-DF2": 0.82, "optB88-vdW": 0.85, "spread": "0.14 eV (15%)"}, "vibrations": "calculated", "log10_rate_per_molecule_per_second": {"r²SCAN+rVV10": [-5.9, -0.7, 1.7], "rev-vdW-DF2": [-2.7], "optB88-vdW": [-2.4, 1.1, 1.9]}, "notes_on_the_results": {"doubts": ["Its path passes through a minimum at -1.45 eV in r²SCAN+rVV10, and its rate includes the wait there, with another state's vibrations standing in for that minimum's.", "Its saddle is DFT's version of a proposed path's top, and wasn't joined to the reactants and the product, so a higher one may lie on the way.", "The saddle relaxes back to a split H₂, whose energy is known only in r²SCAN+rVV10. The other methods' rates shift that by their median difference in 35 like losses on this face.", "The layer is crowded, in that its weakest molecule gains 1.4 eV less than a lone one in r²SCAN+rVV10. Any one molecule's loss can relieve that, so a fast loss may only thin the layer."]}}}, "SiO₂": {"form": "a layer of whole pyridine molecules (pyridine → pyridine*)", "doubts": ["Some of these results are doubtful; see the notes after them."], "molecules_in_the_cell": 3, "molecules_per_nm2": 2.1, "height_Å": 2.8, "hydrogen_bonds": {"the face's O–H to its N": {"for_each_molecule": 1.0, "mean_Å": 1.63}}, "share_of_the_face_hidden_from_above": 0.55, "widest_opening_from_above_Å": 5.6, "widest_opening_with_one_missing_Å": 5.7, "face's_protons_left_in_the_cell": {"O–H": 6}, "energy_of_adding_the_first_eV": {"r²SCAN+rVV10": -1.17, "rev-vdW-DF2": -1.15, "optB88-vdW": -1.32, "HSE06-D3(BJ)": -1.28, "ωB97M-V": -1.12, "spread": "0.20 eV (17%)"}, "notes_on_the_results": {"doubts": ["By r²SCAN+rVV10 this form wouldn't be taken up in 100 s at 100 Pa and then stay for a second, between 100 and 300 °C, so the layer may not form.", "The layer that we call full hides 55% of the face, not counting the face's own groups, and has an opening 5.6 Å wide. One more molecule can be added, and only our criterion on its energy stops the layer there."]}}}, "precursor_on_a_full_layer": {"Mo(110)": {"cell": "1.54 nm², with 158 atoms in the slab and its layer, 2×2 k-points and a cutoff of 540 eV", "doubts": ["Some of these results are doubtful; see the notes after them."], "not_searched": ["No further reaction was searched, since in the learned potential the precursor reacts freely with the face itself."], "whole_molecule": {"held_by": "the charge that it has traded with the surface, with no bond or hydrogen bond, going by distances", "shortest_distances_Å": {"its Mo to an inhibitor's H": 3.03}, "height_of_its_Mo_above_the_undisturbed_layer's_highest_heavy_atom_Å": 1.8, "bader_charge_of_the_bound_molecule_e": -0.91, "binding_energy_eV": {"r²SCAN+rVV10": -2.85, "rev-vdW-DF2": -2.4, "optB88-vdW": -2.68, "spread": "0.45 eV (16%)"}, "vibrations": "estimated", "desorption": {"log10_prefactor_per_second_at_400_C": 16.6, "log10_rate_constant_per_second": {"r²SCAN+rVV10": [-9.5, -3.7, 0.0], "rev-vdW-DF2": [-5.1, -0.3, 2.8], "optB88-vdW": [-7.9, -2.4, 1.0], "spread": [4.4, 3.4, 2.8]}}}, "note_on_the_rates": "They take the molecule to wait as the bound ion, whose coverage isn't known. An empty site's rate, which is an upper limit, has a log10 of 4.0 at 400 °C in r²SCAN+rVV10.", "notes_on_the_results": {"doubts": ["The bound precursor is partly or wholly an ion, with no bond to the face or the layer. Such ions repel, so this binding holds only for about one to a cell, and doesn't show that they would fill the sites. No hybrid checked that transfer of charge, which semilocal functionals tend to overstate."]}}, "SiO₂": "It wasn't calculated, since this layer isn't shown to stay at any of these temperatures, by any of the methods."}, "precursor_on_a_layer_with_one_molecule_missing": {"Mo(110)": {"cell": "1.54 nm², with 148 atoms in the slab and its layer, 2×2 k-points and a cutoff of 540 eV", "not_searched": ["No further reaction was searched, since in the learned potential the precursor reacts freely with the face itself."], "whole_molecule": "No adsorbed state in which it stays whole is given.", "other_reactions": [{"equation": "MoOCl₄ → its products* (Mo–Cl parted)", "doubts": ["Some of these results are doubtful; see the notes after them."], "r²SCAN+rVV10": {"reaction_energy_eV": -2.84}, "notes_on_the_results": {"doubts": ["No barrier was found.", "That nothing hinders its way from the gas is the learned potential's finding alone.", "Its product has a MoOCl₃ with no bond to the face or the layer. Whether that would stay wasn't calculated."]}}], "notes_on_the_results": {"doubts": ["No sound bound state of the whole precursor was found, but a pose reacted as DFT relaxed it."]}}, "SiO₂": "It wasn't calculated, since this layer isn't shown to stay at any of these temperatures, by any of the methods."}, "comparison": {"about": "These are calculated steps on ideal slabs, and no forecast of whether or where a film grows, even where the methods agree. A rule that we built on such steps called 22 of 50 published cases of selective deposition rightly (44%), where always saying “no selectivity” gets 25. What follows comes from the same states as the rates above. The precursor's uptake is how often an empty site gains it for at least a second. Where the bound molecule stays that long, every collision is assumed to count, less any that a calculated saddle before that state turns back. Otherwise it's the collisions times the chance of its likeliest reaction that leaves its central atom there. It has a range where a product can fall back or carry that atom off, or where the whole molecule, if it ignored its neighbours, would fill most sites but leaves within a second, as the further step that uses that state up takes a second or no time. Where r²SCAN+rVV10 has a by-product leave within that second, its calculated exit is the further step, and gives no range. By our own criterion the inhibitor stays where a lone molecule takes the layer's form within 100 s at 100 Pa, and then can't return to the gas within a second. A form that loses an H to a metal, or an acidic one to a bare metallic nitride's N or a metal's adsorbed O (whose hop to the metal is assumed), stays instead unless it's over 0.2 eV uphill in free energy, with that H adsorbed or gone as H₂ at 0.1 Pa, and always where we lack the H's energy. The layer is then taken to be complete, unless heat removes one of its molecules, or takes one over the top of a scission on a metal (other than a β hydrogen's), within a second, which may only thin it, and the precursor then has no rate. Nor has it where a form that wouldn't last crosses such a top, or loses one of two fragments other than H, sooner than it returns to the gas. Otherwise, where no form stays the surface is taken to be clean, though a few molecules may still break there, and where only another form does, whose layer wasn't calculated, the precursor has no rate. A layer is full by our own cut-off on what a further molecule gains, and a missing molecule's site is as it was before the inhibitor came. Further bonds, cross-links and reactions of a molecule's leftover ligands are left out, and only a few sorts of loss were searched. A form that has given off a by-product is assumed not to return, though on a hydroxylated oxide it might, by taking a neighbouring OH's proton.", "the_inhibitor's_fate": {"Mo(110)": {"note": "These leave out its decomposition, which has no calculated rate.", "r²SCAN+rVV10": ["stays unless it decomposes", "stays unless it decomposes", "stays unless it decomposes"], "rev-vdW-DF2": ["stays unless it decomposes", "stays unless it decomposes", "stays unless it decomposes"], "optB88-vdW": ["stays unless it decomposes", "stays unless it decomposes", "stays unless it decomposes"]}, "SiO₂": {"r²SCAN+rVV10": ["doesn't stay", "doesn't stay", "doesn't stay"], "rev-vdW-DF2": ["doesn't stay", "doesn't stay", "doesn't stay"], "optB88-vdW": ["doesn't stay", "doesn't stay", "doesn't stay"], "HSE06-D3(BJ)": ["doesn't stay", "doesn't stay", "doesn't stay"], "ωB97M-V": ["doesn't stay", "doesn't stay", "doesn't stay"]}}, "log10_of_the_precursor's_uptake_on_Mo(110)_over_that_on_SiO₂": {"without the inhibitor": {"r²SCAN+rVV10": [2.7, 3.1, 3.3], "rev-vdW-DF2": [3.6, 3.8, 3.8], "optB88-vdW": [2.4, 2.8, 3.0], "spread": [1.2, 1.0, 0.8]}}, "at_400_C": {"the inhibitor": "By r²SCAN+rVV10, on Mo(110) the inhibitor stays unless it decomposes, and on SiO₂ it doesn't stay. On Mo(110) H₂ removes a better-held molecule of the layer in very roughly 10^1 s (C₅H₄N* + H₂ → pyridine + H*, +1.0 eV), which may only thin it, as it's crowded. What that leaves can differ from the calculated gap. On Mo(110) no rate is given for the layer's loss by heat. The film's own surface is like Mo(110), so in this model further doses of the inhibitor would fare on the film as they do there.", "without the inhibitor": "By r²SCAN+rVV10, on Mo(110) the precursor is taken up by reacting (MoOCl₄ → MoOCl₃* + Cl*), at about 10^4 s⁻¹. On Mo(110) DFT didn't search for a barrier on the way to that path's start, so the rate may be too high. On SiO₂ the precursor is taken up by reacting (O–H* + MoOCl₄ → O–MoOCl₃* + HCl), at about 10^1 s⁻¹. On SiO₂ that reaction may have an easier way than the one that is given, so the rate may be too low. Its calculated uptake is at least tenfold faster on Mo(110) by all 3 methods. It's over 1 s⁻¹ on both by all 3 methods."}}}